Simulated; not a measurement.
{"formula": "Tl2TeCl6", "space_group": "Fm-3m", "property": "Bader charges", "method": {"name": "r²SCAN+rVV10, with Bader's analysis of the density", "program": "our DFT code", "known_error": "In our tests on over 100 crystals, our DFT code's and VASP's mean charges of an element differed by 0.01 e in the median, and by about 0.3 e at most, in perchlorates, where our DFT code's match a calculation with all the electrons."}, "notes": ["A Bader charge is not an oxidation state: in a salt it's usually smaller, and in an alloy it also counts how the atoms share the space.", "Our own script averages the atoms' charges, and gives any maximum of the density on a bond between two like atoms of a non-metal or metalloid to those atoms.", "The values leave out spin–orbit coupling.", "The remaining notes are on the crystal's structure and ground state.", "Without spin–orbit coupling, the gap in r²SCAN+rVV10 of a halide of Tl or Pb is typically about 10% too narrow."], "structure": {"cell": {"a": 10.003}, "sites": [["Tl", "8c", 0.25, 0.25, 0.25], ["Te", "4a", 0, 0, 0], ["Cl", "24e", 0.2537, 0, 0]], "relaxed_in": "r²SCAN+rVV10", "starting_structure": "a measured one from the Crystallography Open Database"}, "values": {"mean_charges_e": {"Tl": 0.81, "Te": 1.83, "Cl": -0.57}, "mean_basin_volumes_Å3": {"Tl": 31.3, "Te": 16.4, "Cl": 28.5}}, "ground_state": {"method": "r²SCAN+rVV10", "program": "our DFT code", "energy_above_hull_meV_per_atom": 0, "magnetic_order": "none"}, "run_times": {"this_property": ["Our DFT code, r²SCAN+rVV10 single point with Bader charges (9 atoms, 6×6×6 k-mesh): 11 s on 4 vCPUs (AMD EPYC)."]}}